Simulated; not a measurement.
{"formula": "Ta5Ru6Zn", "space_group": "Cmmm", "property": "Bader charges", "method": {"name": "r²SCAN, with Bader's analysis of the density", "program": "our DFT code", "known_error": "In our tests on over 100 crystals, our DFT code's and VASP's mean charges of an element differed by 0.01 e in the median, and by about 0.3 e at most, in perchlorates, where our DFT code's match a calculation with all the electrons."}, "notes": ["Sites are numbered by element in the order of the structure's list, and are given only where an element's atoms differ by 0.05 e or more.", "A Bader charge is not an oxidation state: in a salt it's usually smaller, and in an alloy it also counts how the atoms share the space.", "Our own script averages the atoms' charges, and gives any maximum of the density on a bond between two like atoms of a non-metal or metalloid to those atoms.", "Electrons between the atoms, as in an electride, count as an atom's unless the density has a maximum there.", "The values leave out spin–orbit coupling."], "values": {"mean_charges_e": {"Ta": 1.25, "Ru": -1.09, "Zn": 0.26}, "charges_of_unlike_sites_e": {"Ta1": 1.21, "Ta2": 1.21, "Ta3": 1.31}, "mean_basin_volumes_Å3": {"Ta": 13.2, "Ru": 17.7, "Zn": 11.3}}, "structure": {"cell": {"a": 4.366, "b": 13.1, "c": 6.41}, "sites": [["Ta", "2a", 0, 0, 0], ["Ta", "4i", 0, 0.3328, 0], ["Ta", "4j", 0, 0.339, 0.5], ["Ru", "4l", 0, 0.5, 0.2525], ["Ru", "8n", 0, 0.168, 0.2578], ["Zn", "2d", 0, 0, 0.5]], "relaxed_in": "r²SCAN", "starting_structure": "a calculated one from the Alexandria database"}, "ground_state": {"method": "r²SCAN", "program": "our DFT code", "energy_above_hull_meV_per_atom": 31, "magnetic_order": "none"}, "run_times": {"this_property": ["Our DFT code, r²SCAN single point with Bader charges (12 atoms, 480 k-points): 84 s on 4 vCPUs (AMD EPYC)."]}}